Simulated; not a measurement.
{"fragment": "HF", "formula": "HF", "covered_by": "F*, 8 in the cell, or 5.1 a nm²", "face": "IrSi(011)", "about": "Part of a network of reactions for the thermal atomic layer deposition of IrSi on itself. The slab was cut from the crystal at rev-vdW-DF2's lattice (a = 5.556, b = 3.295, c = 6.265 Å), and is 7.4 Å thick, with its lowest 50% of atoms held and Si outermost. In rev-vdW-DF2 it had the lowest surface energy, by only 1 to 3%, of 38 endings of 9 low-index faces that aren't polar, each in its smallest cell, at chemical potentials midway between those of the film's equilibria with its two neighbouring solids. In rev-vdW-DF2's tests of this slab with Cl, CO and an adatom, a finer k-mesh than the energies' moved an energy of adsorption by up to 0.03 eV (1.6%), and more held layers by 0.07 eV (4.1%), where the percentages are of those energies' mean size.", "method": "Plane-wave PAW DFT in our DFT code. rev-vdW-DF2 made the structures and vibrations, from starts that learned potentials proposed, and r²SCAN+rVV10, optB88-vdW and RPBE are single points on those structures. optB88-vdW is close kin to rev-vdW-DF2, so their agreement shows little. RPBE has no dispersion, so it binds large fragments too weakly, to the slab and to each other. A star marks what is adsorbed. Energies are electronic, with no zero-point energy unless they say so. PET-MAD ran with D3 dispersion. The slab is Ir48Si48, with its lowest 48 atoms held, in a cell of 1.57 nm² by 22.5 Å, with a dipole correction. Its k-mesh is 2×2 shifted for structures and 2×2 shifted for energies, which are extrapolated from a Gaussian smearing of 0.2 eV. Each energy had a search for lower electronic states. rev-vdW-DF2's also tested for a magnet, and the other methods have spin only where it found one. In a bond or a structure the slab's atoms are marked (s) and the layer's (l), and z is from the slab's highest atom under the layer alone. Atoms count as bonded within 1.22 times the sum of their covalent radii plus 0.1 Å, and hollows of different stacking aren't told apart. Wavenumbers are with the slab held still, so by the reduced mass the stretch of a bond to one of its atoms is too low, by up to about half where that atom is much the lighter. The layer is held still too, so the stretch of a heavy atom's bond to one of its light atoms can be several times too low. The layer's copies are spectators, and whatever the equation names is added to them. Every structure has that same count, which stay whole on the slab but are arranged anew, and its energy is taken against the layer alone, as its own search arranged it, which needn't be the lowest way. What is added can squeeze the spectators into the rest of a small cell, which can cost more than on a wide face at this coverage. Only a metal atom that is added, bare or in a complex, may bond to spectators, and not if one of its ligands is their like. Any other bond to one counts as another species, and so as another step. Whether such a layer would form, or last at a process's temperature, isn't tested here.", "the_layer_alone_in_rev-vdW-DF2": {"copies_by_their_bonds": {"F to 1 Si": 8}}, "known_errors": ["Against 9 binding energies of H, O and small molecules on Ru, Rh and Ir, derived from measurements, the mean absolute error was 0.33 eV (29% of the mean size) in rev-vdW-DF2, 0.49 (43%) in r²SCAN+rVV10, 0.33 (29%) in optB88-vdW and 0.29 (25%) in RPBE. In rev-vdW-DF2, all of them were too strong. RPBE's error is mostly that of NH₃ and two alkanes, which it binds too weakly or not at all. In rev-vdW-DF2, 7 differences between them of over 0.2 eV (0.61 on average) were 25% off, and 100% had the right sign. So rev-vdW-DF2 missed our pass mark (0.2 eV and 25%, with differences under 50% off and 85% right in sign). Trends between faces are barely tested. No measured case had a halogen, a precursor or a large ligand, or was on Mo or a compound.", "That check is of clean faces. Among spectators only two values were checked, water's binding among O on Ru and CO's barrier to burning among O on Rh (with 0.44 of a layer, against the measured 0.5), and the mean absolute error was 0.18 eV (20% of the mean size) in rev-vdW-DF2, 0.33 (37%) in r²SCAN+rVV10, 0.18 (21%) in optB88-vdW and 0.27 (30%) in RPBE. These are too few for a pass.", "A lower arrangement may exist. A fragment that is no step's reactant has seldom had such a start.", "Of 161 random states and tops on covered faces, a search twice as long from another seed found one lower by over 0.1 eV for 29 (18%), by 1.12 eV at most, and only a higher one for 25. It found one for 1 of the 2 that had none.", "In 14 random cases with no spin in the narrower cells, VASP's r²SCAN+rVV10 gave the saddles' heights over their two ends within 0.008 eV of this program's on average (1.0% of their mean size), and 0.04 eV at worst."], "search": "The learned potential PET-MAD relaxed 64 starts, and then 32 changes to the lowest. Some were set aside, as it broke up (5 starts); it bonded to a spectator (3 starts); a spectator rose out of contact with the slab (2 starts). Another learned potential relaxed the lowest again. DFT relaxed 4 of the proposed structures.", "reaction": "HF(g) → HF*", "its_energy_eV": {"covered": {"rev-vdW-DF2": -0.32, "r²SCAN+rVV10": -0.39, "optB88-vdW": -0.37, "RPBE": -0.03, "range": "0.36 eV, 130% of their mean size (0.07 eV without RPBE)", "signs": "too near zero to tell"}, "clean": {"rev-vdW-DF2": -0.32, "r²SCAN+rVV10": -0.39, "optB88-vdW": -0.33, "RPBE": -0.13}}, "rise_from_the_clean_face_eV": {"rev-vdW-DF2": 0.01, "r²SCAN+rVV10": 0.0, "optB88-vdW": -0.04, "RPBE": 0.09, "range": "0.13 eV, of values near zero (0.05 eV without RPBE)", "signs": "differ, but only by RPBE's"}, "in_rev-vdW-DF2": {"bonded": "no bond to the slab", "bonded_on_the_clean_face": "no bond to the slab", "bonds_to_the_slab_Å": "none, and the nearest contact is 2.84 Å", "own_bonds_Å": {"F1–H2": 0.95}, "bader_charge_e": -0.01, "bader_charges_e": {"F1": -0.72, "H2": 0.71}, "work_function_eV": {"the_layer_alone": 6.68, "with_it": 6.61}, "wavenumbers_cm-1": "52 101 130 434 560 3661", "to_the_nearest_spectators_Å": ["H2–F(l) 1.83", "F1–F(l) 3.05", "F1–F(l) 3.22"], "structure_Å": "F1 0.00 0.00 1.82; H2 -0.91 0.24 1.93; F(l) -2.66 0.64 1.57; F(l) 1.92 -2.36 1.60; F(l) 2.96 1.25 1.61"}, "run_times": ["a search for a fragment's layers with the learned potential PET-MAD (120 atoms): 2,787 s on 16 vCPUs (AMD EPYC).", "anneals by molecular dynamics, and relaxations with a learned potential, and not DFT (104 atoms): 129 s on one shared H100.", "relaxations with a learned potential, and not DFT, 2 runs (104 to 106 atoms): 1 to 2 s each on one shared H100.", "rev-vdW-DF2 relaxation of a slab in our DFT code, 5 runs (104 to 106 atoms): 112 to 260 s each on 16 vCPUs (AMD EPYC, Intel Xeon).", "rev-vdW-DF2 single point on a slab in our DFT code, with a search for lower electronic states, 3 runs (104 to 106 atoms): 74 to 324 s each on 16 vCPUs (AMD EPYC, Intel Xeon).", "a search for a fragment's poses with the learned potential PET-MAD (98 atoms): 310 s on 16 vCPUs (Intel Xeon).", "a search for a fragment's poses among spectators with the learned potential PET-MAD (106 atoms): 329 s on 16 vCPUs (AMD EPYC).", "r²SCAN+rVV10 single point on a slab in our DFT code, with a search for lower electronic states, 2 runs (104 to 106 atoms): 170 to 387 s each on 16 vCPUs (AMD EPYC, Intel Xeon).", "optB88-vdW single point on a slab in our DFT code, with a search for lower electronic states, 2 runs (104 to 106 atoms): 47 to 108 s each on 16 vCPUs (AMD EPYC, Intel Xeon).", "RPBE single point on a slab in our DFT code, with a search for lower electronic states, 2 runs (104 to 106 atoms): 35 to 49 s each on 16 vCPUs (AMD EPYC, Intel Xeon).", "rev-vdW-DF2 force constants of an adsorbate by finite differences in our DFT code (106 atoms): 281 s on 16 vCPUs (AMD EPYC)."]}